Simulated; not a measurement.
{"formula": "BaZnF6", "space_group": "R-3m", "property": "magnetocrystalline anisotropy and orbital moments", "method": {"name": "r²SCAN with spin–orbit coupling, by second variation with a local stand-in for r²SCAN's exchange–correlation kernel in the spins' response", "program": "dft", "known_error": "Our tests hardly cover such a crystal, and so don't give its error."}, "notes": ["In the calculated order, spins are opposed in half of the Zn–Zn pairs at 4.89 Å and in all at 6.36 Å. The real crystal's pattern can be another.", "Orbital moments are means over a site's atoms, within atomic spheres, in second variation, and positive where parallel to the atom's spin.", "The finest k-mesh has 392 points, with 241 empty bands and a smearing of 0.05 eV.", "The anisotropy is for 0 K, and includes the dipolar energy. We haven't tested the orbital moments against measurements.", "The remaining notes are on the crystal's structure and ground state.", "r²SCAN can choose the wrong magnetic order, or give one to a crystal that really has none."], "caution": "Some of these results are doubtful; see the notes after them.", "structure": {"cell": {"a": 7.424, "c": 7.057}, "sites": [["Ba", "3a", 0, 0, 0], ["Zn", "3b", 0, 0, 0.5], ["F", "18h", 0.1156, 0.8844, 0.6612]], "relaxed_in": "r²SCAN", "starting_structure": "a calculated one from the Alexandria database"}, "values": {"anisotropy_constant_MJ_per_m3": -0.012, "anisotropy_energy_meV_per_magnetic_atom": -0.0087, "easy_plane_at_right_angles_to": "c", "direction_is_clear_of_the_known_error": false, "orbital_moments_μB": {"spins along c": {"Zn": 0.022}, "spins along a": {"Zn": 0.025}}}, "ground_state": {"method": "r²SCAN", "program": "dft", "energy_above_hull_meV_per_atom": 75, "magnetic_order": "antiferromagnetic"}, "notes_on_the_results": {"notes": ["These values may be far off, even in sign, since it is an insulator whose Zn has 5 of one spin's d orbitals, and 5 of the other's, over 80% full.", "Spin–orbit coupling is added to the collinear state by second variation. In r²SCAN the spin moments within atomic spheres are Zn ±0.44, F ±0.24 μB. Without spin–orbit coupling, and on a rough k-mesh, the gap is about 0.5 eV.", "The spins come out lying in the plane at right angles to c. Along c they cost 0.0087 meV per magnetic atom more, so K = −0.0125 MJ/m³. K is less than semilocal functionals usually miss by in an insulator, so which direction is easier isn't settled.", "In meV per magnetic atom, the energy along a less that along c is made of −0.0053 from spin–orbit coupling in second variation and −0.0034 from the dipolar fields of every atom's moment, an anion's too (without a sample's shape). Half the change in each element's spin–orbit energy is Ba +0.0090, Zn −0.0089, F −0.0054. That splits what two elements cause together equally between them, and would add up to the first part if second order were exact.", "The remaining notes are on the crystal's structure and ground state.", "The crystal's relaxation began in space group C2/m with 8 atoms in the primitive cell, and ended within 0.03 Å of the higher symmetry of space group R-3m.", "In r²SCAN, a gap as narrow as this crystal's is often half the real one, or less."]}, "run_times": {"this_property": ["r²SCAN single point with force-theorem magnetic anisotropy, 2 runs (32 atoms, 49 k-points, spin-polarised): 27 s and 3.3 min (392-point k-mesh for the non-self-consistent bands) on 16 vCPUs.", "pymatgen, Ewald sums of magnetic dipoles: 1 s on 4 vCPUs (Intel Xeon).", "Together these used 61 vCPU-minutes."]}}